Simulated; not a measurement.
{"fragment": "TiF", "formula": "TiF", "covered_by": "Si*, 12 in the cell, or 8.8 a nm²", "face": "C54-TiSi₂(111)", "about": "Part of a network of reactions for the thermal atomic layer deposition of TiSi2 on itself. The slab was cut from the crystal at rev-vdW-DF2's lattice (a = 4.805, b = 8.267, c = 8.541 Å), and is 6.9 Å thick, with its lowest 42% of atoms held and Si outermost. In rev-vdW-DF2 it had the lowest surface energy of 26 endings of 9 low-index faces that aren't polar, each in its smallest cell, at chemical potentials midway between those of the film's equilibria with its two neighbouring solids. In rev-vdW-DF2's tests of this slab with Cl, CO and an adatom, a finer k-mesh than the energies' moved an energy of adsorption by up to 0.01 eV (1.1%), a wider cell (where the site was the same) by 0.006 eV (0.5%), and more held layers by 0.04 eV (3.5%), where the percentages are of those energies' mean size. The film is taken to be this form of the crystal, though it may grow in another, or be amorphous.", "method": "Plane-wave PAW DFT in our DFT code. rev-vdW-DF2 made the structures and vibrations, from starts that learned potentials proposed, and r²SCAN+rVV10, optB88-vdW and RPBE are single points on those structures. optB88-vdW is close kin to rev-vdW-DF2, so their agreement shows little. RPBE has no dispersion, so it binds large fragments too weakly, to the slab and to each other. A star marks what is adsorbed. Energies are electronic, with no zero-point energy unless they say so. PET-MAD ran with D3 dispersion. The slab is Ti24Si48, with its lowest 30 atoms held, in a cell of 1.36 nm² by 22.5 Å, with a dipole correction. Its k-mesh is 2×2 shifted for structures and 3×3 for energies, which are extrapolated from a Gaussian smearing of 0.2 eV. Each energy had a search for lower electronic states. rev-vdW-DF2's also tested for a magnet, and the other methods have spin only where it found one. In a bond or a structure the slab's atoms are marked (s) and the layer's (l), and z is from the slab's highest atom under the layer alone. Atoms count as bonded within 1.22 times the sum of their covalent radii plus 0.1 Å, and hollows of different stacking aren't told apart. Wavenumbers are with the slab held still, so by the reduced mass the stretch of a bond to one of its atoms is too low, by up to about half where that atom is much the lighter. The layer is held still too, so the stretch of a heavy atom's bond to one of its light atoms can be several times too low. The layer serves as the surface. Its atoms stay near their places in the lowest arrangement found in which all touch the slab, and none of the slab's moves by over about 1.8 Å. Each energy is taken against that layer alone. Whatever the equation names is added to the whole layer. Whether such a layer would form, or last at a process's temperature, isn't tested here.", "the_layer_alone_in_rev-vdW-DF2": {"copies_by_their_bonds": {"Si to 4 Si and 2 Ti": 6, "Si to 2 Si and 1 Ti": 6}, "contacts_of_bonding_length_between_copies": {"Si–Si": 12}, "it_rebuilds_the_face": "It moves atoms of the slab by up to about 1.2 Å."}, "known_errors": ["Against 9 binding energies of H, O and small molecules on Ru, Rh and Ir, derived from measurements, the mean absolute error was 0.33 eV (29% of the mean size) in rev-vdW-DF2, 0.49 (43%) in r²SCAN+rVV10, 0.33 (29%) in optB88-vdW and 0.29 (25%) in RPBE. In rev-vdW-DF2, all of them were too strong. RPBE's error is mostly that of NH₃ and two alkanes, which it binds too weakly or not at all. In rev-vdW-DF2, 7 differences between them of over 0.2 eV (0.61 on average) were 25% off, and 100% had the right sign. So rev-vdW-DF2 missed our pass mark (0.2 eV and 25%, with differences under 50% off and 85% right in sign). Trends between faces are barely tested. No measured case had a halogen, a precursor or a large ligand, or was on Mo or a compound.", "In all 26 whole reactions that were checked against tabulated enthalpies (of metal halides, carbonyls and RuO₄), all four methods put the way from the gaseous precursor to the film too far uphill, by a mean 1.6 to 1.9 eV a molecule (47% to 57% of the mean size). Their spread doesn't show this error, and how it's shared among the steps is unknown.", "That check is of clean faces. Among spectators only two values were checked, water's binding among O on Ru and CO's barrier to burning among O on Rh (with 0.44 of a layer, against the measured 0.5), and the mean absolute error was 0.18 eV (20% of the mean size) in rev-vdW-DF2, 0.33 (37%) in r²SCAN+rVV10, 0.18 (21%) in optB88-vdW and 0.27 (30%) in RPBE. These are too few for a pass.", "A lower arrangement may exist. A fragment that is no step's reactant has seldom had such a start.", "Of 161 random states and tops on covered faces, a search twice as long from another seed found one lower by over 0.1 eV for 29 (18%), by 1.12 eV at most, and only a higher one for 25. It found one for 1 of the 2 that had none.", "In 14 random cases with no spin in the narrower cells, VASP's r²SCAN+rVV10 gave the saddles' heights over their two ends within 0.008 eV of this program's on average (1.0% of their mean size), and 0.04 eV at worst."], "search": "The learned potential PET-MAD relaxed 40 starts, and then 16 changes to the lowest. Another learned potential relaxed the lowest again, with more starts. DFT relaxed 2 of the proposed structures.", "reaction": "Ti(solid) + HF(g) → TiF* + 0.5 H2(g)", "its_energy_eV": {"covered": {"rev-vdW-DF2": -2.52, "r²SCAN+rVV10": -2.75, "optB88-vdW": -2.55, "RPBE": -2.34, "range": "0.41 eV, 16% of their mean size (0.23 eV without RPBE)", "signs": "agree"}, "clean": {"rev-vdW-DF2": -2.38, "r²SCAN+rVV10": -2.52, "optB88-vdW": -2.45, "RPBE": -2.27}}, "rise_from_the_clean_face_eV": {"rev-vdW-DF2": -0.15, "r²SCAN+rVV10": -0.24, "optB88-vdW": -0.1, "RPBE": -0.07, "range": "0.17 eV, 121% of their mean size (0.14 eV without RPBE)", "signs": "agree"}, "in_rev-vdW-DF2": {"bonded": "Ti to 5 Si and 1 Ti", "bonded_on_the_clean_face": "Ti to 4 Si and 2 Ti", "bonds_to_the_slab_Å": {"Ti1–Si(s)": [2.49, 2.8], "Ti1–Si(l)": [2.52, 2.59, 2.66], "Ti1–Ti(s)": [3.24]}, "own_bonds_Å": {"Ti1–F2": 1.78}, "bader_charge_e": 0.8, "bader_charges_e": {"Ti1": 1.44, "F2": -0.64}, "work_function_eV": {"the_layer_alone": 5.03, "with_it": 5.28}, "wavenumbers_cm-1": "59 119 146 225 258 681", "structure_Å": "Ti1 0.00 0.00 1.48; F2 -0.06 0.05 3.26; Ti(s) -1.77 0.20 -1.23; Si(s) 0.21 -1.32 -0.99; Si(s) 0.30 1.99 0.02; Si(l) 2.29 0.24 0.44; Si(l) 1.14 -2.29 1.08; Si(l) -1.96 1.76 1.10"}, "run_times": ["a search for a fragment's layers with the learned potential PET-MAD (102 atoms): 2,171 s on 16 vCPUs (AMD EPYC).", "anneals by molecular dynamics, and relaxations with a learned potential, and not DFT (84 atoms): 143 s on one shared H100.", "relaxations with a learned potential, and not DFT, 2 runs (84 to 86 atoms): 1 to 8 s each on one shared H100.", "rev-vdW-DF2 relaxation of a slab in our DFT code, 5 runs (84 to 86 atoms): 50 to 171 s each on 16 vCPUs (AMD EPYC, Intel Xeon).", "rev-vdW-DF2 single point on a slab in our DFT code, with a search for lower electronic states, 3 runs (84 to 86 atoms): 39 to 341 s each on 16 vCPUs (AMD EPYC, Intel Xeon).", "a search for a fragment's poses with the learned potential PET-MAD (86 atoms): 168 s on 16 vCPUs (Intel Xeon).", "r²SCAN+rVV10 single point on a slab in our DFT code, with a search for lower electronic states, 2 runs (84 to 86 atoms): 106 to 120 s each on 16 vCPUs (AMD EPYC).", "optB88-vdW single point on a slab in our DFT code, with a search for lower electronic states, 2 runs (84 to 86 atoms): 49 to 106 s each on 16 vCPUs (AMD EPYC, Intel Xeon).", "RPBE single point on a slab in our DFT code, with a search for lower electronic states, 2 runs (84 to 86 atoms): 30 to 39 s each on 16 vCPUs (AMD EPYC).", "rev-vdW-DF2 force constants of an adsorbate by finite differences in our DFT code (86 atoms): 231 s on 16 vCPUs (Intel Xeon)."]}